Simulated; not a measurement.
{"formula": "K3Tl(SeO3)2", "space_group": "P-3", "property": "relaxed structure and formation energy", "method": {"name": "r²SCAN", "program": "our DFT code", "known_error": "On oxides and halides in our tests, it missed measured formation enthalpies by 0.07 eV per atom and volumes by 1% on average. Its competing phases and elements may have used any of our builds. Put on one zero, their energies agreed within 0.13 meV per atom in nine of ten, but about one magnetic run in fifty ended in another state."}, "notes": ["A learned potential took the relaxation's first steps, and DFT finished it. No distortion of lower symmetry was looked for, except any that an order of spins or orbitals brings, so the crystal may be unstable against one.", "The values with spin–orbit coupling rest on a further run, with no atom moved. All the others leave it out. In our tests on six compounds, our DFT code and VASP differed by 0.01 eV per atom on average in the coupling's effect on the formation energy.", "The hull is built from a list of measured and predicted phases of these elements, in the same method. Most of those were relaxed by a learned potential and then loosely by DFT, which in a few left the potential's cell as it was.", "Without spin–orbit coupling, which lowers free atoms of Tl, Pb, Bi and Po, the cohesive energy is too high.", "A label such as K1 counts that element's sites, in the structure's order.", "The formation energy is relative to bcc K, hcp Tl, trigonal Se and O₂ molecules.", "Our list of phases has no other structure of this formula, so none was compared.", "The gap in r²SCAN is typically 20 to 30% too narrow, by our tests.", "With spin–orbit coupling a gap in r²SCAN is usually too narrow, so it needn't be nearer the real one than the gap without."], "values": {"formation_energy_eV_per_atom": -1.414, "energy_above_hull_meV_per_atom": 19, "cohesive_energy_eV_per_atom": 3.64, "band_gap_eV": 3.63, "gap_is_direct": false, "least_direct_gap_eV": 3.84, "density_g_per_cm3": 4.1, "volume_Å3_per_atom": 19.41, "magnetic_order": "none", "formation_energy_with_spin_orbit_eV_per_atom": -1.398, "band_gap_with_spin_orbit_eV": 3.14, "least_direct_gap_with_spin_orbit_eV": 3.35, "dimensions_of_bonding": 3, "is_polar": false, "nearest_neighbours_Å": {"Se–O": 1.7, "K–O": 2.75, "Tl–O": 2.76}, "neighbours": {"K1": "6 O at 2.82 Å [KO₆ octahedron, angles 84 to 96°]", "K2": "6 O (3 at 2.75 and 3 at 3.05 Å) and 2 Se at 3.36 and 3.63 Å [3 more O at 3.67 Å]", "Tl": "6 O at 2.76 Å [TlO₆ octahedron, angles 86 to 94°]", "Se": "3 O at 1.70 Å and 5 K (1 at 3.36, 1 at 3.63 and 3 at 3.74 Å)", "O": "1 Se at 1.70 Å, 3 K (1 at 2.75, 1 at 2.82 and 1 at 3.05 Å) and 1 Tl at 2.76 Å"}, "shortest_distances_of_other_pairs_Å": {"K–Tl": 3.5}, "lowest_mixture_of_other_formulas": [{"formula": "K2SeO3", "space_group": "P-3", "share_of_atoms": 0.75, "formation_energy_eV_per_atom": -1.605, "structure_is_by_analogy": true}, {"formula": "Tl2SeO3", "space_group": "P2_1/c", "share_of_atoms": 0.25, "formation_energy_eV_per_atom": -0.916, "structure_is_from": "OQMD"}], "energy_above_that_mixture_meV_per_atom": 19}, "structure": {"cell": {"a": 6.2, "c": 6.997}, "sites": [["K", "1a", 0, 0, 0], ["K", "2d", "1/3", "2/3", 0.3663], ["Tl", "1b", 0, 0, 0.5], ["Se", "2d", "1/3", "2/3", 0.8471], ["O", "6g", 0.1207, 0.3943, 0.7427]], "relaxed_in": "r²SCAN", "before_relaxation": {"source": "a calculated one, made by putting other elements into a structure from the Materials Project or the Crystallography Open Database and relaxing it with the learned potential PET-OMat", "space_group": "P-3", "cell": {"a": 6.322, "c": 7.149}, "sites": [["K", "1a", 0, 0, 0], ["K", "2d", "1/3", "2/3", 0.3652], ["Tl", "1b", 0, 0, 0.5], ["Se", "2d", "1/3", "2/3", 0.8421], ["O", "6g", 0.1179, 0.3949, 0.7402]]}}, "notes_on_the_results": {"notes": ["Through its 6 O, Tl shares corners with 6 Se. Through its 3 O, Se shares corners with 3 Tl. That count leaves out K.", "No moments survive from a start with parallel spins.", "The band gap is indirect, from Γ to A. The least direct gap lies at a point near k = (0.05, 0, 0.36). Here k is in the reciprocal axes of the conventional cell."]}, "run_times": {"relaxation_and_ground_state": ["The learned potential PET-MAD, first guess at the structure, which DFT may not use (12 atoms): 9 s on 4 vCPUs (AMD EPYC).", "Our DFT code, r²SCAN single point, 3 runs (12 atoms): from 4 s (36 k-points) to 12 s (4×4×4 k-mesh, spin-polarised) on 4 vCPUs, summing to 27 s.", "Our DFT code, r²SCAN relaxation (12 atoms, 4×4×4 k-mesh, 6 steps): 18 s on 4 vCPUs (Intel Xeon 6975P-C).", "Our DFT code, r²SCAN single point with band energies (12 atoms, 4×4×4 k-mesh, bands at 75 k-points): 14 s on 16 vCPUs (Intel Xeon).", "Our DFT code, r²SCAN single point with band energies, 2 runs (12 atoms, 4×4×4 k-mesh, bands at 9 k-points): 10 to 12 s each on 4 vCPUs (Intel Xeon).", "Our DFT code, r²SCAN+SOC single point with band energies, 2 runs (12 atoms, 36 k-points): 8 s (bands at 10 k-points) and 12 s (with a search for the band edges over many further k-points) on 16 vCPUs (Intel Xeon).", "Together these used 14 vCPU-minutes."]}}